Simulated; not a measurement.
{"formula": "Fe5Co2", "space_group": "I4/mmm", "property": "orbital make-up of the electronic states", "method": {"name": "r²SCAN, with Löwdin's projections of the states", "program": "our DFT code", "known_error": "In our tests on 61 crystals, our DFT code and VASP agreed within 0.05 eV on a centre and 1 point on a share nine times in ten, but another choice of orbitals often changes a share by 10 to 60% of itself, and typically moves a centre by 0.1 eV, or by 0.3 for an early metal's d and 0.7 for a metal's p."}, "notes": ["Our DFT code projects the states on free atoms' orbitals, made orthogonal by Löwdin's method, and our own script averages over energy, so counts and shares are approximate.", "A shell's centre is the mean energy of the middle 80% of its filled states, over all its element's atoms, and its marks are the means around their 10% and 90% points. Its count includes its share of the bonds, so a formally empty shell has one too.", "Energies are from the Fermi level, and states are counted down to −12 eV. A shell may have gaps between its marks, so its centre is a mean and needn't be a level. Weight in a distant band can pull a mark far out, and the centre too.", "Densities of states are of both spins, and are converged to about 5%, except beside narrow peaks and in dips. Those at the Fermi level are averaged over about 0.1 eV, so beside a steep edge they take in its tail.", "The rest of the states lies in shells that aren't named, such as most elements' outer s, or in no orbital, as between the atoms. Most metals' empty p shells aren't projected on, so their neighbours' counts and shares take in part of that weight.", "The remaining notes are on the crystal's structure and ground state.", "r²SCAN can give a metal moments that are too large, or that the real one lacks, and can choose the wrong order."], "values": {"filled_shells": {"Fe 3d": {"electrons_per_atom": 6.7, "centre_eV": -2.73, "lower_mark_eV": -4.9, "upper_mark_eV": -1.0}, "Co 3d": {"electrons_per_atom": 7.8, "centre_eV": -2.72, "lower_mark_eV": -4.8, "upper_mark_eV": -1.3}}, "states_at_the_fermi_level_per_eV_per_atom": 0.35, "mean_states_per_eV_per_atom_in_ranges_from_the_fermi_level": {"−1.5 to 0 eV": 1.02, "−0.3 to 0 eV": 0.37, "0 to 0.3 eV": 0.31, "0 to 1.5 eV": 0.68}, "shares_at_the_fermi_level_percent": {"Fe 3d": 67, "Co 3d": 10, "the rest": 23}, "states_at_the_fermi_level_per_eV_per_atom_of_its_element": {"Fe 3d": 0.32, "Co 3d": 0.13}}, "structure": {"cell": {"a": 2.835, "c": 20.005}, "sites": [["Fe", "2a", 0, 0, 0], ["Fe", "4e", 0, 0, 0.1411], ["Fe", "4e", 0, 0, 0.2855], ["Co", "4e", 0, 0, 0.4296]], "relaxed_in": "r²SCAN", "starting_structure": "a calculated one from the Alexandria database"}, "ground_state": {"method": "r²SCAN", "program": "our DFT code", "energy_above_hull_meV_per_atom": 0, "magnetic_order": "ferromagnetic"}, "notes_on_the_results": {"notes": ["Within 1.5 eV of the Fermi level the density of states, per eV and atom and averaged over about 0.1 eV, is highest (2.10) at the lower end of that range. Within 1.5 eV of the Fermi level it is lowest (0.28) at +0.25 eV."]}, "run_times": {"this_property": ["Our DFT code, r²SCAN single point with density of states (7 atoms, 13×13×13 k-mesh, 23×23×23 k-mesh for the density of states, spin-polarised): 64 s on 16 vCPUs (AMD EPYC)."]}}